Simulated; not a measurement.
{"formula": "YOF", "space_group": "P2_1/c", "property": "quasiparticle band gap", "method": {"name": "G₀W₀ from r²SCAN, without phonons or spin–orbit coupling, but for the values that name the coupling", "program": "dft", "known_error": "In our tests on 11 crystals to which it gave over 7 eV, G₀W₀ from r²SCAN missed the measured band gap by 0.45 eV on average and by up to 0.9, and was too wide in all five oxides and too narrow in three of four fluorides."}, "notes": ["For the gap with spin–orbit coupling, each band edge is moved as the coupling moves it in r²SCAN.", "Excitons absorb light below this gap: by some tens of meV in a covalent semiconductor, by up to several tenths of an eV in an oxide, and by 1 to 4 eV where molecular ions or separate groups, such as NO₂⁻ or VO₄³⁻, hold them.", "The DFT code gives the quasiparticle levels, and our own scripts extrapolate them in plane waves and k-points and interpolate them onto a denser mesh of k-points.", "Coordinates of k are in the reciprocal axes of the conventional cell."], "values": {"band_gap_eV": 7.51, "gap_type": "indirect", "valence_top_at": "zone-boundary point k = (0, 0, 0.5)", "conduction_bottom_at": "Γ", "least_direct_gap_eV": 7.65, "least_direct_gap_at": "Γ", "numerical_error_eV": 0.11, "quasiparticle_weight_at_valence_top": 0.79, "quasiparticle_weight_at_conduction_bottom": 0.87, "gap_between_the_same_states_in_r²SCAN_eV": 5.61, "gap_between_the_same_states_with_bare_exchange_eV": 14.7, "band_gap_with_spin_orbit_eV": 7.51, "least_direct_gap_with_spin_orbit_eV": 7.65}, "measured": ["Measured on YOF (R-3m): band gap 7.2 eV (powder)."], "structure": {"cell": {"a": 5.607, "b": 5.502, "c": 5.596, "beta": 99.7}, "sites": [["Y", "4e", 0.1953, 0.0245, 0.2863], ["O", "4e", 0.036, 0.7478, 0.51], ["F", "4e", 0.4468, 0.1868, 0.6422]], "relaxed_in": "r²SCAN", "starting_structure": "a calculated one from the Alexandria database"}, "ground_state": {"method": "r²SCAN", "program": "dft", "energy_above_hull_meV_per_atom": 6, "band_gap_eV": 5.61, "magnetic_order": "none"}, "notes_on_the_results": {"notes": ["On 32 k-points, with the screening and the empty bands cut off at 100 eV, G₀W₀'s gap is an unconverged 6.81 eV. Extrapolating the mesh, from 16 and 32 points, changes that by −0.01 eV. Extrapolating the basis, by runs with harder PAW files and cutoffs of up to 260 eV on a coarser mesh, and by a remainder that is fitted to higher cutoffs in small cells, changes it by +0.71 eV. The numerical error is about ±0.11 eV, mostly from the basis.", "Leaving out phonons usually makes so wide a gap wider than the real one, but G₀W₀ itself can fall short here, and the two errors then partly cancel: against measured gaps with the phonons' narrowing removed, G₀W₀ from r²SCAN was 0.3 eV too narrow in MgO and 0.9 in LiF.", "Spin–orbit coupling changes r²SCAN's gap by under 0.02 eV.", "The remaining notes are on the crystal's structure and ground state.", "The crystal lies 6 meV per atom above another structure of this formula, a measured one (COD 2106385) in space group R-3m."]}, "run_times": {"this_property": ["G₀W₀@r²SCAN quasiparticle energies with their ground state, 5 runs (12 atoms): from 10 s (4 k-points, 434 bands, 100 eV screening cutoff) to 66 s (32 k-points, 434 bands, 100 eV screening cutoff) on 4 vCPUs (AMD EPYC), summing to 2.6 min.", "G₀W₀@r²SCAN quasiparticle energies with their ground state (12 atoms, 4 k-points, 1,668 bands, 260 eV screening cutoff): 33 s on 16 vCPUs (AMD EPYC).", "r²SCAN single point with band energies, 2 runs (12 atoms, 60 k-points): 7 s (bands at 1 k-point) and 8 s (bands at 10 k-points) on 4 vCPUs (AMD EPYC).", "r²SCAN+SOC single point with band energies (12 atoms, 60 k-points, with a search for the band edges over many further k-points): 11 s on 16 vCPUs (AMD EPYC).", "Together these used 23 vCPU-minutes."]}}